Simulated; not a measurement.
{"formula": "Tl2Cd2(SO4)3", "space_group": "P2_13", "property": "the elastic constants, and the bulk, shear and Young's moduli, in a hybrid", "method": {"name": "small strains in a hybrid, starting from the crystal as relaxed in HSEsol", "program": "dft", "run_in": "HSEsol", "in_general": "The crystal is strained slightly along each independent direction, in the hybrid that relaxed it and its own magnetic order. Each cell's atoms are relaxed on a coarse k-mesh, and r²SCAN's change of stress on a fine one corrects for that, except in a magnetic or correlated insulator, or where a strain nearly closes r²SCAN's gap. The moduli are Hill's means at 0 K. The DFT code relaxes the crystal and each strained cell's atoms, and gives the stresses. Our own scripts combine them and fit the constants."}, "values": {"bulk_modulus_in_GPa": null, "shear_modulus_in_GPa": null, "Young's_modulus_in_GPa": null}, "structure": {"cell": {"a": 10.371}, "sites": [["Tl", "4a", 0.0526, 0.0526, 0.0526], ["Tl", "4a", 0.8187, 0.8187, 0.8187], ["Cd", "4a", 0.3304, 0.3304, 0.3304], ["Cd", "4a", 0.5882, 0.5882, 0.5882], ["S", "12b", 0.0136, 0.2244, 0.375], ["O", "12b", -0.0049, 0.5919, 0.1763], ["O", "12b", 0.0118, 0.07, 0.7386], ["O", "12b", 0.0303, 0.815, 0.2237], ["O", "12b", 0.0864, 0.8531, 0.7529]], "relaxed_in": "HSEsol", "starting_structure": "a measured one from the Crystallography Open Database"}, "notes_on_the_results": {"notes": ["There are no elastic constants in HSEsol. The strained cells are first relaxed in r²SCAN, from HSEsol's structure. There a strain of about 1% moves atoms by up to 0.71 Å, too far for the stresses to be taken as linear in it. So in that functional, and at that lattice, the crystal is very soft along that motion, or unstable. Atoms of the site O1 move furthest, one of them roughly along a, under the strain ε₂ = +1%, ε₅ = −1.5%."]}, "run_times": {"this_calculation": ["r²SCAN relaxation in a fixed cell for the elastic constants, 3 runs (76 atoms, 3×3×3 k-mesh): from 4.3 min (14 steps) to 28 min (28 steps) on 16 vCPUs (AMD EPYC), summing to 54 min."]}}